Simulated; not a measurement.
{"formula": "KAg2Cl3", "space_group": "Cmcm", "property": "orbital make-up of the electronic states", "method": {"name": "r²SCAN+rVV10, with Löwdin's projections of the states", "program": "our DFT code", "known_error": "In our tests on 61 crystals, our DFT code and VASP agreed within 0.05 eV on a centre and 1 point on a share nine times in ten, but another choice of orbitals often changes a share by 10 to 60% of itself, and typically moves a centre by 0.1 eV, or by 0.3 for an early metal's d and 0.7 for a metal's p."}, "notes": ["Our DFT code projects the states on free atoms' orbitals, made orthogonal by Löwdin's method, and our own script averages over energy, so counts and shares are approximate.", "A shell's centre is the mean energy of the middle 80% of its filled states, over all its element's atoms, and its marks are the means around their 10% and 90% points. Its count includes its share of the bonds, so a formally empty shell has one too.", "Energies are from the valence-band top, and states are counted down to −12 eV, or −17 for K 3p and Cl 3p. A shell may have gaps between its marks, so its centre is a mean and needn't be a level. Weight in a distant band can pull a mark far out, and the centre too.", "The shares of the highest filled and the lowest empty state are means over any states that are degenerate with them. Those within 0.3 eV can differ, since a flatter band nearby can outweigh that state.", "The remaining notes are on the crystal's structure and ground state.", "r²SCAN+rVV10 puts Cu's and Ag's filled d levels too high, so such a compound's gap is typically 1 to 2 eV too narrow, and can close."], "caution": "Some of these results are doubtful; see the notes after them.", "structure": {"cell": {"a": 12.824, "b": 8.761, "c": 5.927}, "sites": [["K", "4c", 0, 0.1632, 0.25], ["Ag", "8g", 0.1723, 0.6529, 0.25], ["Cl", "4c", 0, 0.8099, 0.25], ["Cl", "8g", 0.1888, 0.366, 0.25]], "relaxed_in": "r²SCAN+rVV10", "starting_structure": "a calculated one from the Alexandria database"}, "values": {"filled_shells": {"K 3p": {"electrons_per_atom": 6.0, "centre_eV": -12.7, "lower_mark_eV": -12.8, "upper_mark_eV": -12.6}, "Ag 4d": {"electrons_per_atom": 9.9, "centre_eV": -1.97, "lower_mark_eV": -3.7, "upper_mark_eV": -0.7}, "Cl 3p": {"electrons_per_atom": 5.7, "centre_eV": -2.83, "lower_mark_eV": -4.2, "upper_mark_eV": -0.7}}, "shares_within_0.3_eV_of_the_valence_band_top_percent": {"Ag 4d": 50, "Cl 3p": 49, "the rest": 2}, "shares_within_0.3_eV_of_the_conduction_band_bottom_percent": {"Cl 3p": 5, "Ag 4d": 1, "the rest": 94}, "shares_of_the_highest_filled_state_percent": {"Cl 3p": 50, "Ag 4d": 48, "the rest": 1}, "shares_of_the_lowest_empty_state_percent": {"Cl 3p": 2, "Ag 4d": 1, "the rest": 97}}, "ground_state": {"method": "r²SCAN+rVV10", "program": "our DFT code", "energy_above_hull_meV_per_atom": 84, "magnetic_order": "none"}, "notes_on_the_results": {"notes": ["The highest energy at which K 3p holds most of the states is −12.50 eV, and the next band begins 7.90 eV above that.", "The rest of the states lies in shells that aren't named, such as most elements' outer s, or in no orbital, as between the atoms. At the conduction-band bottom it is so large that the named shells are a poor description. Most metals' empty p shells aren't projected on, so their neighbours' counts and shares take in part of that weight.", "The remaining notes are on the crystal's structure and ground state.", "The crystal's relaxation began in space group Cmc2_1 with 12 atoms in the primitive cell, and ended within 0.03 Å of the higher symmetry of space group Cmcm."]}, "run_times": {"this_property": ["Our DFT code, r²SCAN+rVV10 single point with density of states (12 atoms, 80 k-points, 640-point k-mesh for the density of states): 24 s on 16 vCPUs (AMD EPYC)."]}}